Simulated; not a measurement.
{"formula": "MgAl2O4", "space_group": "Fd-3m", "property": "a dopant's or impurity's charge states, levels and formation energy", "of": {"defect": "Ti on Mg's site"}, "series": ["Guests on Mg's site in MgAl2O4 (Fd-3m)", "Ti on Mg's site in different crystals"], "results": {"r²SCAN": {"method": {"name": "r²SCAN supercell at one k-point, searched from several starting structures in PBEsol, corrected for its size, and set against HSE06's band edges, with the energies of the states that are stable or nearly so from a larger supercell of 182 atoms", "program": "VASP 6.6.1 for the supercells and the alignment of the band edges, and our DFT code for the host's permittivities, gap in HSE06 and competing phases, with our own scripts for the search, the relaxations and the size correction", "known_error": "As it's run here, against 45 measured levels of 3d metals on a site (19 in Si or Ge), this method was 0.21 eV off on average, or 17% of the gap (101% at worst), and mostly too high, where guessing mid-gap is 24% off. Any that it didn't find in the gap (8) count as at its edge. That missed our pass mark, since it often mistook the change from one guest to another. As it's run here, 30 levels of 3d metals were 0.19 eV from measured ones on average, or 22% of their mean depth, and mostly too high. Any that it didn't find in the gap (1) count as at its edge. The tests of the method as it's run here weren't blind: the calculation, and our rules for which values count, were refined after results on those cases had been seen, though nothing was fitted to them. With earlier builds and no larger supercell, a blind test passed our mark on 28 levels of Ti to Cu, nearly all in tetrahedral semiconductors, whose depths were 0.18 eV from measured ones on average (21% of the mean depth), though both in gaps of over 3.5 eV were 0.8 eV too high. Formation energies were checked only for 8 interstitial 3d metals in Si, and were 0.43 eV (16%) from measured ones on average, and mostly too low.", "formation_energies": "They are VASP's, all lowered by 0.28 eV, which is our DFT code's difference from it on single points at a charge of +2, each with its own elements. That is because VASP's PAW files here are lighter. At a charge of 0 the shifted energy still lies about 0.11 eV below our DFT code's."}, "values": {"host_band_gap_in_HSE06_eV": 7.18, "stable_charges": [2, 1, 0], "further_charges_may_be_stable": true, "transition_levels": [{"charges": "+2/+1", "above_valence_band_eV": 3.92, "below_conduction_band_eV": 3.27}, {"charges": "+1/0", "above_valence_band_eV": 5.41, "below_conduction_band_eV": 1.77}], "formation_energy_with_fermi_level_at_valence_band_top_eV": {"+2": -7.54, "+1": -3.63, "0": 1.78}, "formation_energy_with_fermi_level_in_mid_gap_eV": -0.36, "growth_for_these_energies": {"favours_the_defect": "most", "chemical_potentials_from_elements_at_0_K_eV": {"Ti": -1.02, "Mg": -1.63}, "in_equilibrium_with": ["solid TiO from the Materials Project", "solid Al₂O₃ from the Materials Project"]}, "unpaired_electrons": {"+2": 0, "+1": 1, "0": 2}, "capture_of_a_carrier": {"charge_before": 1, "captures": "hole", "zero_phonon_line_eV": 3.92, "relaxation_energy_eV": 1.37, "mean_phonon_energy_meV": 85, "huang_rhys_factor": 16.2, "classical_barrier_to_nonradiative_capture_eV": 1.18, "emission_peak_if_radiative_eV": 2.55, "emission_width_at_300_K_eV": 0.83}}, "bader_charges": {"method": "Bader's partition of r²SCAN's density in our DFT code, on VASP's structures and spins, in units of e. They are usually much smaller than formal charges.", "by_the_cell's_charge": {"+2": {"guest": 2.29, "atom_that_it_replaces": 1.75, "nearest_neighbours": [{"element": "O", "count": 4, "mean_charge": -1.47, "in_the_perfect_crystal": -1.73}]}, "+1": {"guest": 1.99, "atom_that_it_replaces": 1.75, "nearest_neighbours": [{"element": "O", "count": 4, "mean_charge": -1.6, "in_the_perfect_crystal": -1.73}]}, "0": {"guest": 1.53, "atom_that_it_replaces": 1.75, "nearest_neighbours": [{"element": "O", "count": 4, "mean_charge": -1.68, "in_the_perfect_crystal": -1.73}]}}}, "second_code": {"method": "Our DFT code repeated the stable states in r²SCAN as single points on VASP's structures and spins, with its own PAW files and its own energies of the elements. It then searched each for a lower electronic state, with the spin free and the atoms held. The structures, the band edges, any change in a larger supercell and any hydrogen-like estimate are taken from the first calculation, so those aren't checked.", "levels_above_valence_band": {"(+2/+1)": {"VASP_eV": 3.92, "dft_eV": 3.98, "difference_as_percent_of_the_gap": 0.8}, "(+1/0)": {"VASP_eV": 5.41, "dft_eV": 5.46, "difference_as_percent_of_the_gap": 0.6}}, "formation_energy_from_the_elements_in_mid_gap": {"dft_eV": 0.25, "difference_as_percent": -53.1}, "search_by_charge": {"+2": "It found no state more than 0.05 eV lower.", "+1": "It found no state more than 0.05 eV lower.", "0": "It found no state more than 0.05 eV lower."}}, "g0w0": {"method": "Our DFT code ran G₀W₀ from r²SCAN, without spin–orbit coupling, on the host's own cell, with a k-mesh of 3×3×3, and on the defect's closed shells, with the supercell's 84 sites and one k-point. A closed shell's quasiparticle gives the level with the atoms held, and our own code corrects that for the cell's size, taking its charge as a point. VASP's energy of the relaxation that follows is added where an electron leaves, and subtracted where one arrives. A level that takes several electrons at once is the mean of its steps. These levels weren't converged in the cell's size or checked against measurements, and a d or f level can depend strongly on the functional from which G₀W₀ starts.", "host's_gap_eV": 8.76, "levels": {"(+2/+1)": {"r²SCAN's_level_as_percent_of_HSE06's_gap": 55, "G₀W₀'s_level_above_its_valence_band_eV": 4.33, "as_percent_of_its_gap": 49, "steps": [{"from_charge": 2, "to_charge": 1, "G₀W₀'s_level_with_the_atoms_held_eV": 5.73, "r²SCAN's_relaxation_energy_eV": 1.42, "change_in_a_larger_supercell_eV": 0.02}]}}}}, "HSE06": {"method": {"name": "HSE06 supercell at one k-point, with the atoms relaxed from where r²SCAN left them after a search in PBEsol, and corrected for its size, with r²SCAN's changes of energy in a larger supercell of 182 atoms", "program": "Our DFT code, after the semilocal runs in VASP 6.6.1, with our own scripts for the search, the relaxations and the size correction", "known_error": "As it's run here, against 45 measured levels of 3d metals on a site (19 in Si or Ge), this method was 0.18 eV off on average, or 16% of the gap (101% at worst), where guessing mid-gap is 24% off. Any that it didn't find in the gap (7) count as at its edge. That missed our pass mark, since it often mistook the change from one guest to another. As it's run here, 30 levels of 3d metals were 0.18 eV from measured ones on average, or 21% of their mean depth. Any that it didn't find in the gap (5) count as at its edge. The tests of the method as it's run here weren't blind: the calculation, and our rules for which values count, were refined after results on those cases had been seen, though nothing was fitted to them."}, "values": {"host_band_gap_eV": 7.18, "stable_charges": [2, 1, 0], "further_charges_may_be_stable": true, "transition_levels": [{"charges": "+2/+1", "above_valence_band_eV": 3.59, "below_conduction_band_eV": 3.59}, {"charges": "+1/0", "above_valence_band_eV": 5.29, "below_conduction_band_eV": 1.89}], "capture_of_a_carrier": {"charge_before": 1, "captures": "hole", "zero_phonon_line_eV": 3.59, "relaxation_energy_eV": 1.46, "mean_phonon_energy_meV": 87, "huang_rhys_factor": 16.9, "classical_barrier_to_nonradiative_capture_eV": 0.77, "emission_peak_if_radiative_eV": 2.13, "emission_width_at_300_K_eV": 0.87}}}, "DD-RSH-CAM": {"method": {"name": "DD-RSH-CAM supercell at one k-point, with the atoms relaxed from where r²SCAN left them after a search in PBEsol, and corrected for its size, with r²SCAN's changes of energy in a larger supercell of 182 atoms", "program": "Our DFT code, after the semilocal runs in VASP 6.6.1, with our own scripts for the search, the relaxations and the size correction", "known_error": "As it's run here, against 42 measured levels of 3d metals on a site (19 in Si or Ge), this method was 0.23 eV off on average, or 19% of the gap (89% at worst), where guessing mid-gap is 24% off. Any that it didn't find in the gap (7) count as at its edge. That missed our pass mark, since it often mistook the change from one guest to another. It gave no value for 3 more. As it's run here, 27 levels of 3d metals were 0.44 eV from measured ones on average, or 51% of their mean depth. We count that as a miss. Any that it didn't find in the gap (7) count as at its edge. It gave no value for 3 more, which may be the harder ones. The tests of the method as it's run here weren't blind: the calculation, and our rules for which values count, were refined after results on those cases had been seen, though nothing was fitted to them."}, "values": {"host_band_gap_eV": 9.23, "stable_charges": [2, 1, 0], "further_charges_may_be_stable": true, "transition_levels": [{"charges": "+2/+1", "above_valence_band_eV": 4.54, "below_conduction_band_eV": 4.7}, {"charges": "+1/0", "above_valence_band_eV": 6.47, "below_conduction_band_eV": 2.76}], "capture_of_a_carrier": {"charge_before": 2, "captures": "electron", "zero_phonon_line_eV": 4.7, "relaxation_energy_eV": 1.7, "mean_phonon_energy_meV": 96, "huang_rhys_factor": 17.7, "classical_barrier_to_nonradiative_capture_eV": 1.31, "emission_peak_if_radiative_eV": 2.99, "emission_width_at_300_K_eV": 0.98}}}}, "formation_energy_from_the_elements_in_mid_gap": {"about": "The guest comes from its element at 0 K, and any atom that it replaces returns to its own, so no compound limits their chemical potentials. The Fermi level is in the middle of HSE06's gap, and each method has its own lowest charge there. The elements have r²SCAN's structures and magnetic orders in each method, but for weak moments and moves worth under 0.05 eV, and any change that r²SCAN found in a larger supercell is added in each. Unless it's noted otherwise, the r²SCAN and rev-vdW-DF2 values are VASP's, shifted by our DFT code's difference from it on single points in r²SCAN. The HSE06 value comes from the same code and supercells as its levels, with no dispersion forces. The rev-vdW-DF2 value comes from single points in VASP on r²SCAN's structures and spins, at each charge within 0.5 eV of the lowest in r²SCAN. HSE06's and rev-vdW-DF2's formation energies haven't been checked against measurements. HSE06's value rests on elemental Ti, and a hybrid is poorly suited to a metal with partly filled d bands. The shift of VASP's values is 0.28 eV downwards.", "r²SCAN": {"program": "VASP, shifted towards our DFT code", "charge": 2, "energy_eV": 0.25}, "HSE06": {"program": "our DFT code", "charge": 2, "energy_eV": 0.17, "by_charge_with_fermi_level_at_valence_band_top_eV": {"+2": -7.01, "+1": -3.42, "0": 1.87}}, "rev-vdW-DF2": {"program": "VASP, shifted towards our DFT code", "charge": 2, "energy_eV": 0.34}, "agreement": {"on_the_sign": "they agree", "spread_eV": 0.17, "spread_as_percent_of_the_mean_size": 67}}, "explaining_quantities": {"about": "These are for the first supercell, and the charges that came out stable, except those whose energy is only an estimate. Each functional relaxes from the last one's structure, and stops once it's predicted to gain under 8 meV more (16 in r²SCAN, after its first step), so distances may be a few hundredths of an Å off its own minimum, or still the last one's. One k-point can split bonds that should be equal, by as much as 6% for a soft centre in a narrow gap, and so a splitting of that size doesn't show a real distortion. A guest's move off its site may be false too. Orbitals are Kohn–Sham ones at the supercell's one k-point, which misses the band edges, and count from that functional's own valence-band top with no correction for the cell's charge, so they aren't transition levels. The nearest atoms needn't all be bonded.", "host_band_edges_on_r²SCAN's_structure_with_the_mean_potentials_aligned": {"r²SCAN": {"valence_band_top_eV": 0.0, "conduction_band_bottom_eV": 6.2}, "HSE06": {"valence_band_top_eV": -0.86, "conduction_band_bottom_eV": 6.32}}, "host_static_permittivity_in_r²SCAN_principal_values": [8.0, 8.0, 8.0], "r²SCAN": {"moments_and_shares": "within VASP's atomic spheres", "nearest_atoms_of_the_replaced_atom_Å": {"O": [1.94, 1.94, 1.94, 1.94]}, "by_charge": {"+2": {"no_atom_moved_in_this_functional": true, "nearest_atoms_Å": {"O": [1.83, 1.83, 1.83, 1.83]}, "guest_off_its_site_Å": 0.0, "largest_move_of_a_host_atom_Å": 0.11, "the_cell's_moment_μB": 0, "highest_filled_orbital": {"eV": -0.08, "percent_on_the_guest": 0}, "lowest_empty_orbital": {"eV": 3.78, "percent_on_the_guest": 88}}, "+1": {"nearest_atoms_Å": {"O": [1.93, 1.93, 1.93, 1.94]}, "guest_off_its_site_Å": 0.0, "largest_move_of_a_host_atom_Å": 0.05, "the_cell's_moment_μB": 1, "moment_on_the_guest_μB": 0.91, "highest_filled_orbital": {"eV": 3.77, "percent_on_the_guest": 90}, "lowest_empty_orbital": {"eV": 4.44, "percent_on_the_guest": 91}}, "0": {"nearest_atoms_Å": {"O": [2.04, 2.04, 2.04, 2.04]}, "guest_off_its_site_Å": 0.0, "largest_move_of_a_host_atom_Å": 0.1, "the_cell's_moment_μB": 2, "moment_on_the_guest_μB": 1.72, "highest_filled_orbital": {"eV": 5.34, "percent_on_the_guest": 94}, "lowest_empty_orbital": {"eV": 6.93, "percent_on_the_guest": 9}}}}, "HSE06": {"moments_and_shares": "Hirshfeld's and Voronoi's, in our DFT code", "nearest_atoms_of_the_replaced_atom_Å": {"O": [1.94, 1.94, 1.94, 1.94]}, "by_charge": {"+2": {"nearest_atoms_Å": {"O": [1.81, 1.81, 1.81, 1.81]}, "guest_off_its_site_Å": 0.0, "largest_move_of_a_host_atom_Å": 0.13, "the_cell's_moment_μB": 0, "highest_filled_orbital": {"eV": -0.08, "percent_on_the_guest": 0}, "lowest_empty_orbital": {"eV": 5.46, "percent_on_the_guest": 75}}, "+1": {"nearest_atoms_Å": {"O": [1.92, 1.92, 1.92, 1.92]}, "guest_off_its_site_Å": 0.0, "largest_move_of_a_host_atom_Å": 0.04, "the_cell's_moment_μB": 1, "moment_on_the_guest_μB": 0.87, "highest_filled_orbital": {"eV": 3.26, "percent_on_the_guest": 78}, "lowest_empty_orbital": {"eV": 6.23, "percent_on_the_guest": 79}}, "0": {"nearest_atoms_Å": {"O": [2.02, 2.02, 2.02, 2.02]}, "guest_off_its_site_Å": 0.0, "largest_move_of_a_host_atom_Å": 0.08, "the_cell's_moment_μB": 2, "moment_on_the_guest_μB": 1.69, "highest_filled_orbital": {"eV": 5.19, "percent_on_the_guest": 81}, "lowest_empty_orbital": {"eV": 7.96, "percent_on_the_guest": 2}}}}, "DD-RSH-CAM": {"moments_and_shares": "Hirshfeld's and Voronoi's, in our DFT code", "nearest_atoms_of_the_replaced_atom_Å": {"O": [1.95, 1.95, 1.95, 1.95]}, "by_charge": {"+2": {"nearest_atoms_Å": {"O": [1.81, 1.81, 1.81, 1.81]}, "guest_off_its_site_Å": 0.0, "largest_move_of_a_host_atom_Å": 0.14, "the_cell's_moment_μB": 0, "highest_filled_orbital": {"eV": -0.1, "percent_on_the_guest": 0}, "lowest_empty_orbital": {"eV": 8.12, "percent_on_the_guest": 75}}, "+1": {"nearest_atoms_Å": {"O": [1.92, 1.92, 1.92, 1.93]}, "guest_off_its_site_Å": 0.0, "largest_move_of_a_host_atom_Å": 0.04, "the_cell's_moment_μB": 1, "moment_on_the_guest_μB": 0.88, "highest_filled_orbital": {"eV": 2.41, "percent_on_the_guest": 74}, "lowest_empty_orbital": {"eV": 8.99, "percent_on_the_guest": 78}}, "0": {"nearest_atoms_Å": {"O": [2.03, 2.03, 2.03, 2.03]}, "guest_off_its_site_Å": 0.0, "largest_move_of_a_host_atom_Å": 0.09, "the_cell's_moment_μB": 2, "moment_on_the_guest_μB": 1.72, "highest_filled_orbital": {"eV": 4.75, "percent_on_the_guest": 83}, "lowest_empty_orbital": {"eV": 10.07, "percent_on_the_guest": 2}}}}}, "structure": {"host": {"relaxed_in": "r²SCAN", "relaxed_by": "our DFT code", "origin_choice": 2, "cell": {"a": 8.085}, "sites": [["Mg", "8a", 0.125, 0.125, 0.125], ["Al", "16d", 0.5, 0.5, 0.5], ["O", "32e", 0.2636, 0.2636, 0.2636]], "starting_structure": "a measured one from the Crystallography Open Database"}, "defect_in_r²SCAN": {"supercell_vectors_Å": [[-8.085, -4.042, 4.042], [-4.042, 4.042, 8.085], [-4.042, 8.085, -4.042]], "the_16_nearest_atoms_from_the_guest_by_charge_Å": {"+2": [["O", -1.06, 1.05, -1.05], ["O", 1.06, -1.07, -1.05], ["O", -1.05, -1.06, 1.06], ["O", 1.06, 1.06, 1.05], ["O", 0.9, 0.89, -3.13], ["O", -3.13, 0.89, 0.9], ["O", -3.13, -0.9, -0.89], ["O", -0.89, -0.9, -3.13], ["O", 0.89, -0.88, 3.14], ["O", 3.14, -0.89, 0.89], ["O", -0.9, 3.14, 0.89], ["O", 0.89, 3.14, -0.9], ["Al", -3.09, 1.0, -1.0], ["Al", -1.0, 1.0, -3.09], ["Al", -3.09, -1.01, 1.0], ["O", 3.15, 0.91, -0.91]], "+1": [["O", -1.1, 1.14, -1.1], ["O", 1.11, -1.14, -1.1], ["O", -1.1, -1.14, 1.11], ["O", 1.11, 1.14, 1.11], ["Al", -3.05, 1.02, -1.0], ["Al", -1.0, 1.02, -3.06], ["Al", -3.06, -1.01, 1.01], ["Al", 1.01, -1.01, -3.06], ["O", -3.13, -0.89, -0.9], ["Al", -1.0, -1.01, 3.06], ["O", -3.13, 0.9, 0.9], ["O", -0.9, -0.89, -3.13], ["Al", 3.06, -1.01, -1.0], ["O", 0.9, 0.9, -3.13], ["Al", 3.06, 1.02, 1.01], ["Al", 1.01, 1.02, 3.06]], "0": [["O", 1.18, -1.17, -1.18], ["O", -1.18, -1.17, 1.18], ["O", 1.18, 1.18, 1.18], ["O", -1.18, 1.18, -1.17], ["Al", -1.02, -3.04, 1.02], ["Al", 1.02, -3.04, -1.02], ["O", -0.9, -3.13, -0.9], ["Al", -1.02, 1.03, -3.05], ["Al", 3.05, -1.02, -1.02], ["Al", -1.02, -1.02, 3.05], ["Al", 3.05, 1.02, 1.03], ["Al", -3.05, 1.03, -1.02], ["Al", 1.03, -1.02, -3.05], ["O", 0.9, -3.13, 0.9], ["Al", 1.03, 1.02, 3.05], ["Al", -3.05, -1.02, 1.02]]}}}, "notes": {"on all the methods": ["Charges from +2 to 0 were calculated, in a supercell of 84 atoms whose images lie 9.9 Å apart. There, at one mean-value k-point, away from Γ, VASP relaxed 22 defect structures with PBEsol, and then, with r²SCAN, the best at each charge that the defect held. A relaxation stops, often at its first step in the second functional, once it is predicted to gain under 4 meV more in the first or 8 meV in the second (16 after its first step), and that gain is counted. One that runs out of steps may have up to 50 meV left. The size correction (after Kumagai and Oba) uses a static permittivity of 8.0. Of the structures in PBEsol, 12 began from random distortions, at charges of +2, +1 and 0. Where PBEsol left other forms near the best there, the lowest few were relaxed in r²SCAN too. That stage found no clearly lower state that is counted.", "Only the nearest neighbours are listed, so longer bonds may be left out.", "Every value leaves out spin–orbit coupling, which in r²SCAN hardly changes the host's gap.", "The host was relaxed with its symmetry kept. On a coarser k-mesh that both codes took, VASP's gap with the supercell's PAW files differs from our DFT code's in HSE06 by −0.018 eV (−0.3%), and in DD-RSH-CAM by −0.079 eV (−0.9%). The conduction-band bottom is set by our DFT code's gap, so depths below it from VASP's cells would change by as much against VASP's own.", "DD-RSH-CAM's share of exact exchange comes from the electronic permittivity in r²SCAN, and wasn't made self-consistent. Fitted to the screening in the random-phase approximation on r²SCAN's bands, its inverse range is 1.50 Å⁻¹.", "The search can still miss a lower structure. In 91 settled defects of a random sample, twelve further random starting structures at each charge that they held lowered the least energy at some Fermi level by over 0.1 eV in 11, in r²SCAN's first supercell. The median of those falls was 0.4 eV (17% of the gap), and the largest 1.9 eV. Counting unstable charges too, 27 of 424 states fell by over 0.1 eV. This record's values include no such further random structures.", "To scale any error here, 0.1 eV is 1.4% of this crystal's gap in HSE06. The tests and other runs of ours that the methods' notes cite mostly used earlier builds of the programs."], "on r²SCAN": ["Aligned by the mean electrostatic potential, HSE06's valence-band top lies 0.86 eV below r²SCAN's, and its conduction-band bottom 0.11 eV above r²SCAN's, whose gap is 6.20 eV with the supercell's settings. Unless it is said below, a deep level stays put while those edges move, so its depth changes by that edge's shift.", "With r²SCAN, VASP also relaxed the states that are stable or nearly so in a larger supercell, of 182 atoms whose images lie 12.8 Å apart, and corrected them likewise. That changed their energies by 0.00 eV at +2, +0.02 eV at +1 and −0.02 eV at 0. The results include those changes, while the structures and the relaxation that follows a capture are the first cell's. Any other charge takes the change of the nearest one that was repeated. Counting from the valence-band top, the first cell alone gave (+2/+1) at 3.89 eV; (+1/0) at 5.45 eV.", "At a charge of +2, it has 4 O at 1.83 Å, where Mg had 4 O at 1.94 Å. At a charge of +1, with one unpaired electron and 98% of the atoms' spin on one Ti, it has 4 O at 1.93 Å, where Mg had 4 O at 1.94 Å. At a charge of 0, with two unpaired electrons and 98% of the atoms' spin on one Ti, it has 4 O at 2.04 Å, where Mg had 4 O at 1.94 Å.", "At a charge of +1 the defect can capture a hole from the valence-band top, which frees 3.92 eV. The atoms then move, by 1.2 amu^½ Å in mass-weighted distance, and give 1.37 eV to phonons, so the emission peaks at 2.55 eV. Of that relaxation, 0.47 eV is the correction for the cell's size, mostly for the ions' polarisation beyond it. The motion and its forces are only those within the cell. By the forces that set off that motion, the phonons' mean energy is 85 meV, and so the Huang–Rhys factor is 16. That makes the band 0.80 eV wide at half its height in the cold, and 0.83 eV at 300 K. The two states' parabolas cross 1.2 eV up, which is the classical barrier to capture without light. Any error in HSE06's gap passes into these energies. Stiff modes rule the phonons' mean energy, so the Huang–Rhys factor is a lower bound. This isn't the light of a transition within Ti's own d or f shells, which wasn't calculated. The hole is taken from its band's edge, though by this method it first traps itself in this crystal, by 0.67 eV, which would lower the zero-phonon line by as much. In our tests of an earlier version of this method in GaN, emission peaks were 0.15 to 0.9 eV too low, or 4 to 26% of its gap.", "Where Ti has a partly filled d or f shell, its levels are less sure, since r²SCAN misplaces such a shell. No run was made at a negative charge, since the search stops where PBEsol shows no level of the defect's own for more electrons, so such a state isn't ruled out.", "O₂ is taken as no richer than at 1000 K and 1 bar, and all else is at 0 K. With the Fermi level less than 3.77 eV above the valence-band top its energy is below zero, so it would form until it had pushed the Fermi level back.", "HSE06 often makes so wide a gap too narrow, by a few tenths of an eV or, in the widest, by over 2 eV, so levels may lie further from one edge or both than is given, and one just inside the true gap may be missed. The edges' error also passes into the formation energies of charged states, and of those with a shallow or localised carrier.", "The chemical potentials rest on energies at 0 K in r²SCAN, by our DFT code, of the elements, the host and any competing phases, each relaxed within its symmetry and searched for lower magnetic states in small cells. Those phases were picked from lists of known and predicted crystals by earlier calculations and learned potentials' estimates, so one may have been missed. Unmeasured cells that seem to be only the host with a little of the guest weren't counted.", "The formation energy depends only on the difference between the two chemical potentials, and other pairs may give the same."], "on HSE06": ["Our DFT code then relaxed the perfect cell and three of the defect's structures in HSE06, on the same lattice. The perfect cell's atoms hardly moved. The valence-band top and the gap of 7.18 eV are HSE06's by our DFT code for the crystal's own cell, whose atoms were relaxed likewise, but on a k-mesh and with its symmetry kept. That hardly changed the gap.", "At each structure's end our DFT code searched for a lower electronic state, with the net spin free. The atoms were held in that search, so it can miss a state that is lower only once they have moved. For the states that count it found none more than 0.03 eV lower.", "With r²SCAN, VASP also relaxed the states that are stable or nearly so in a larger supercell, of 182 atoms whose images lie 12.8 Å apart, and corrected them likewise. That changed their energies by 0.00 eV at +2, +0.02 eV at +1 and −0.02 eV at 0. HSE06 wasn't run in that cell, and its energies at those charges are given the same changes. Any other charge takes the change of the nearest one that was repeated.", "As the Fermi level rises through the gap, the defect's charge goes from +2 to +1, then 0. (+2/+1) lies 3.59 eV above the valence-band top and 3.59 eV below the conduction-band bottom. (+1/0) lies 5.29 eV above the valence-band top and 1.89 eV below the conduction-band bottom. No negative state was found to be stable in the gap.", "Counting from the valence-band top, the study from r²SCAN's energies, in the same gap, has (+2/+1) at 3.92 eV; (+1/0) at 5.41 eV.", "At a charge of +2, it has 4 O at 1.81 Å, where Mg had 4 O at 1.94 Å. At a charge of +1, with one unpaired electron and 87% of the atoms' spin on one Ti, it has 4 O at 1.92 Å, where Mg had 4 O at 1.94 Å. At a charge of 0, with two unpaired electrons and 84% of the atoms' spin on one Ti, it has 4 O at 2.02 Å, where Mg had 4 O at 1.94 Å.", "The defect's own relaxation in HSE06 gained 0.01 eV at +2, 0.02 eV at +1 and 0.01 eV at 0.", "At a charge of +1 the defect can capture a hole from the valence-band top, which frees 3.59 eV. The atoms then move, by 1.2 amu^½ Å in mass-weighted distance, and give 1.46 eV to phonons, so the emission peaks at 2.13 eV. Of that relaxation, 0.51 eV is the correction for the cell's size, mostly for the ions' polarisation beyond it. The motion and its forces are only those within the cell. By the forces that set off that motion, the phonons' mean energy is 87 meV, and so the Huang–Rhys factor is 17. That makes the band 0.84 eV wide at half its height in the cold, and 0.87 eV at 300 K. The two states' parabolas cross 0.77 eV up, which is the classical barrier to capture without light. Any error in HSE06's gap passes into these energies. Stiff modes rule the phonons' mean energy, so the Huang–Rhys factor is a lower bound. This isn't the light of a transition within Ti's own d or f shells, which wasn't calculated. This hybrid's light, as it's calculated here, wasn't checked against measurement.", "Where Ti has a partly filled d or f shell, its levels are less sure, since its starting structures and spins come from semilocal functionals, and a hybrid too can misplace such a shell. No run was made at a negative charge, since the search stops where PBEsol shows no level of the defect's own for more electrons, so such a state isn't ruled out.", "HSE06 often makes so wide a gap too narrow, by a few tenths of an eV or, in the widest, by over 2 eV, so levels may lie further from one edge or both than is given, and one just inside the true gap may be missed."], "on DD-RSH-CAM": ["Our DFT code then relaxed the perfect cell and three of the defect's structures in DD-RSH-CAM, on the same lattice. The perfect cell's atoms moved by up to 0.01 Å, which gained 0.05 eV, and the defect's structures were given the same moves beforehand. The valence-band top and the gap of 9.24 eV are DD-RSH-CAM's by our DFT code for the crystal's own cell, whose atoms were relaxed likewise, but on a k-mesh and with its symmetry kept. That narrowed the gap by 0.02 eV. DD-RSH-CAM's share of exact exchange falls from 100% at short range to 34% at long range, which is the inverse of the crystal's electronic permittivity, and is half way between at 0.3 Å.", "At each structure's end our DFT code searched for a lower electronic state, with the net spin free. The atoms were held in that search, so it can miss a state that is lower only once they have moved. For the states that count it found none more than 0.03 eV lower.", "With r²SCAN, VASP also relaxed the states that are stable or nearly so in a larger supercell, of 182 atoms whose images lie 12.8 Å apart, and corrected them likewise. That changed their energies by 0.00 eV at +2, +0.02 eV at +1 and −0.02 eV at 0. DD-RSH-CAM wasn't run in that cell, and its energies at those charges are given the same changes. Any other charge takes the change of the nearest one that was repeated.", "As the Fermi level rises through the gap, the defect's charge goes from +2 to +1, then 0. (+2/+1) lies 4.54 eV above the valence-band top and 4.70 eV below the conduction-band bottom. (+1/0) lies 6.47 eV above the valence-band top and 2.76 eV below the conduction-band bottom. No negative state was found to be stable in the gap.", "Counting from the valence-band top, the study from r²SCAN's energies, in HSE06's gap of 7.2 eV, has (+2/+1) at 3.92 eV; (+1/0) at 5.41 eV. That puts (+2/+1) 3.27 eV and (+1/0) 1.77 eV below HSE06's conduction-band bottom.", "At a charge of +2, it has 4 O at 1.81 Å, where Mg had 4 O at 1.95 Å. At a charge of +1, with one unpaired electron and 89% of the atoms' spin on one Ti, it has 4 O at 1.92 Å, where Mg had 4 O at 1.95 Å. At a charge of 0, with two unpaired electrons and 86% of the atoms' spin on one Ti, it has 4 O at 2.03 Å, where Mg had 4 O at 1.95 Å.", "The defect's own relaxation in DD-RSH-CAM gained 0.06 eV at +2, 0.02 eV at +1 and 0.01 eV at 0.", "At a charge of +2 the defect can capture an electron from the conduction-band bottom, which frees 4.70 eV. The atoms then move, by 1.3 amu^½ Å in mass-weighted distance, and give 1.70 eV to phonons, so the emission peaks at 2.99 eV. Of that relaxation, 0.43 eV is the correction for the cell's size, mostly for the ions' polarisation beyond it. The motion and its forces are only those within the cell. By the forces that set off that motion, the phonons' mean energy is 96 meV, and so the Huang–Rhys factor is 18. That makes the band 0.95 eV wide at half its height in the cold, and 0.98 eV at 300 K. The two states' parabolas cross 1.3 eV up, which is the classical barrier to capture without light. Any error in DD-RSH-CAM's gap passes into these energies. Stiff modes rule the phonons' mean energy, so the Huang–Rhys factor is a lower bound. This isn't the light of a transition within Ti's own d or f shells, which wasn't calculated. This hybrid's light, as it's calculated here, wasn't checked against measurement.", "Where Ti has a partly filled d or f shell, its levels are less sure, since its starting structures and spins come from semilocal functionals, and a hybrid too can misplace such a shell. No run was made at a negative charge, since the search stops where PBEsol shows no level of the defect's own for more electrons, so such a state isn't ruled out.", "In our tests on oxides of Zn, Cd or main-group metals, DD-RSH-CAM's gap was usually wider than the measured one, in nine of them by 0.7 eV on average. So this gap may be too wide, and levels may lie nearer one edge or both than is given."]}, "run_times": ["HSE06 single point, with a search for lower states, in our DFT code, 2 runs (84 atoms): 138 to 163 s each on 8 vCPUs (AMD EPYC, Intel Xeon).", "HSE06 relaxation, with a search for lower states, in our DFT code, 4 runs (84 atoms): 75 to 1,349 s each on 8 vCPUs (AMD EPYC, Intel Xeon).", "HSE06 band edges of the host in our DFT code (14 atoms): 12 s on 16 vCPUs (AMD EPYC).", "HSE06 relaxation of the host's own cell in our DFT code (14 atoms): 20 s on 8 vCPUs (AMD EPYC).", "HSE06 band edges of the host in our DFT code (14 atoms): 80 s on 8 vCPUs (Intel Xeon).", "DD-RSH-CAM single point, with a search for lower states, in our DFT code, 2 runs (84 atoms): 335 to 1,791 s each on 8 vCPUs (AMD EPYC, Intel Xeon).", "DD-RSH-CAM relaxation, with a search for lower states, in our DFT code, 4 runs (84 atoms): 305 to 1,812 s each on 8 vCPUs (AMD EPYC, Intel Xeon).", "DD-RSH-CAM band edges of the host in our DFT code (14 atoms): 18 s on 16 vCPUs (AMD EPYC).", "DD-RSH-CAM relaxation of the host's own cell in our DFT code (14 atoms): 108 s on 8 vCPUs (Intel Xeon).", "DD-RSH-CAM band edges of the host in our DFT code (14 atoms): 52 s on 8 vCPUs (AMD EPYC).", "HSE06 single point of a reference in our DFT code, 2 runs (2 atoms): 24 to 37 s each on 8 vCPUs (AMD EPYC).", "r²SCAN single point, with a search for lower states, in our DFT code, 4 runs (84 atoms): 34 to 79 s each on 8 vCPUs (AMD EPYC, Intel Xeon).", "r²SCAN single point of a reference in our DFT code, 2 runs (2 atoms): 4 to 6 s each on 8 vCPUs (AMD EPYC).", "G₀W₀ of the host in our DFT code (14 atoms): 7 s on 16 vCPUs (AMD EPYC).", "G₀W₀ of a doped supercell in our DFT code (84 atoms): 61 s on 16 vCPUs (AMD EPYC)."]}